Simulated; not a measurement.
{"formula": "La2PdCuGe2", "space_group": "P-6m2", "property": "plasma frequency and Fermi velocity", "method": {"name": "r²SCAN", "program": "The DFT code and BoltzTraP2 26.3.1", "known_error": "In our tests on 28 metals, its plasma frequencies missed the measured ones by 13% in the median and were mostly too high, most of all in the magnets Fe and FeSn, at 1.7 and 2.6 times the measured."}, "notes": ["BoltzTraP2 interpolated the bands from 288 irreducible k-points. The sums over the Fermi surface are at 300 K, without spin–orbit coupling. The plasma frequency is Drude's, unscreened. All electrons are taken to have one mean free path λ, which isn't calculated. Correlations that make electrons heavier are left out."], "values": {"plasma_frequency_eV": 2.93, "rms_fermi_velocity_1e5_m_per_s": 4.54, "resistivity_times_mean_free_path_1e-16_ohm_m2": 27.9, "lowest_plasma_frequency_eV": 0.82, "highest_plasma_frequency_eV": 3.54, "resistivity_times_mean_free_path_along_best_axis_1e-16_ohm_m2": 19.2, "resistivity_times_mean_free_path_along_worst_axis_1e-16_ohm_m2": 271}, "structure": {"cell": {"a": 4.314, "c": 8.449}, "sites": [["La", "2g", 0, 0, 0.2486], ["Pd", "1c", "1/3", "2/3", 0], ["Cu", "1f", "2/3", "1/3", 0.5], ["Ge", "1d", "1/3", "2/3", 0.5], ["Ge", "1e", "2/3", "1/3", 0]], "relaxed_in": "r²SCAN", "starting_structure": "a calculated one from the Open Quantum Materials Database"}, "ground_state": {"method": "r²SCAN", "program": "dft", "energy_above_hull_meV_per_atom": 12, "magnetic_order": "none"}, "notes_on_the_results": {"notes": ["The plasma frequency is 3.54 eV in the ab plane and 0.82 along c, with a root mean square of 2.93. On their own k-mesh, these sums have 0.36 states per eV and atom at the Fermi level.", "The resistivity times λ is 19.2 × 10⁻¹⁶ Ω m² in the ab plane and 271 along c, with a harmonic mean of 27.9."]}, "run_times": {"this_property": ["r²SCAN single point with band energies, 2 runs (6 atoms, 405 k-points): 14 s (bands at 64 k-points) and 24 s (bands at 135 k-points) on 4 vCPUs (AMD EPYC).", "r²SCAN single point with band energies, 3 runs (6 atoms, 405 k-points): from 11 s (bands at 288 k-points) to 13 s (bands at 320 k-points) on 16 vCPUs (AMD EPYC), summing to 37 s.", "BoltzTraP2, band interpolation and Boltzmann transport, 3 runs (6 atoms, 6 bands): from 5 s (64 irreducible k-points) to 5 s (288 irreducible k-points) on 4 vCPUs (AMD EPYC), summing to 15 s.", "Together these used 13 vCPU-minutes."]}}